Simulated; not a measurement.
{"formula": "Ti8S3", "space_group": "C2/m", "property": "surface energy and work function", "of": {"face": "(0 0 1)", "terminations": ["S (out of Ti2S), with Ti at 0.48 Å beneath it as cut", "2 Ti (out of Ti2S), with S at 0.58 Å beneath it as cut"]}, "method": {"name": "r²SCAN on a slab", "program": "dft", "known_error": "In our r²SCAN tests on four faces of Fe and Ni, work functions were 0.25 to 1.0 eV too low, and Fe's mean surface energy matched measurement; other magnets' are untested."}, "notes": ["The slab was started in the crystal's magnetic order, and no other was tried at the face.", "The surface stress is rough: in our test on one face of a metal, it went from 0.8 to 1.9 N/m with the mesh and the thickness.", "The moments are sizes, for each element's outermost atoms, however deep those lie. Each is within a sphere whose radius is about 0.4 of its atom's shortest bond, so a change in that bond at the face changes the value by that alone.", "The cut shares one plane's atoms unevenly between the two sides, and a face that ends in a whole plane can have very different values.", "The cut breaks 29.0 Ti–S (2.44 to 2.59 Å) and 26.6 Ti–Ti (2.92 to 3.39 Å) bonds per nm², for the two new faces together.", "The slab's two sides differ, so its energy and stress are their means, and any pair of numbers is in the order of the terminations.", "The slab is bare and stoichiometric. A learned potential (PET-OMat) chose its cut and starting positions, from which r²SCAN relaxed it, with its middle held. A reconstruction may have been missed, and no other thickness was tried.", "The remaining notes are on the crystal's structure and ground state.", "r²SCAN can give a metal moments that are too large, or that the real one lacks, and can choose the wrong order."], "caution": "Some of these results are doubtful; see the notes after them.", "structure": {"cell": {"a": 24.967, "b": 3.317, "c": 19.18, "beta": 122.84}, "sites": [["Ti", "4i", 0.0092, 0, 0.4119], ["Ti", "4i", 0.0111, 0, 0.9256], ["Ti", "4i", 0.0602, 0, 0.7807], ["Ti", "4i", 0.1527, 0, 0.7017], ["Ti", "4i", 0.1632, 0, 0.3445], ["Ti", "4i", 0.2001, 0, 0.9684], ["Ti", "4i", 0.2345, 0, 0.5405], ["Ti", "4i", 0.2821, 0, 0.8929], ["Ti", "4i", 0.2957, 0, 0.3726], ["Ti", "4i", 0.3042, 0, 0.75], ["Ti", "4i", 0.3291, 0, 0.1618], ["Ti", "4i", 0.3781, 0, 0.5689], ["Ti", "4i", 0.4051, 0, 0.0851], ["Ti", "4i", 0.4213, 0, 0.9288], ["Ti", "4i", 0.4315, 0, 0.4444], ["Ti", "4i", 0.4496, 0, 0.7777], ["S", "4i", 0.0542, 0, 0.3231], ["S", "4i", 0.107, 0, 0.1847], ["S", "4i", 0.1289, 0, 0.5324], ["S", "4i", 0.1302, 0, 0.0284], ["S", "4i", 0.257, 0, 0.2206], ["S", "4i", 0.4277, 0, 0.3092]], "relaxed_in": "r²SCAN", "starting_structure": "a measured one from the Crystallography Open Database", "slab": {"atoms": 44, "thickness_A": 16.1, "surface_cell": {"a": 3.32, "b": 12.59, "gamma": 97.6}}}, "values": {"mean_surface_energy_J_per_m2": 1.65, "work_function_eV": [4.01, 3.65], "mean_tensile_surface_stress_averaged_over_directions_N_per_m": 0.4, "outer_atoms_move_out_from_slab_middle_A": [{"S": -0.04}, {"Ti": -0.12}], "moment_within_spheres_of_topmost_atoms_μB": [{"Ti": 0.9}, {"Ti": {"least": 0.51, "greatest": 0.93}}], "their_moment_within_spheres_in_the_crystal_μB": [{"Ti": 0.01}, {"Ti": 0.11}]}, "ground_state": {"method": "r²SCAN", "program": "dft", "energy_above_hull_meV_per_atom": 9, "magnetic_order": "ferrimagnetic", "kind_of_order_is_decided_in_this_method": false}, "notes_on_the_results": {"notes": ["The final run lies 0.02 J/m² below the end of the relaxation, so it may be in another state of its spins or orbitals, in which the atoms weren't relaxed.", "The final run leaves forces of up to 0.16 eV/Å, so the moves are rough.", "Another cut of this face gives 1.78 J/m², as the mean of its two sides.", "The remaining notes are on the crystal's structure and ground state.", "The magnetic order is undecided, since the lowest states are too close to rank with confidence."]}, "run_times": {"this_property": ["The learned potential PET-OMat, first guess at the structure, which DFT may not use (44 atoms): 7 s on 4 vCPUs (AMD EPYC).", "The learned potential PET-OMat, screening and relaxations of candidate slabs, 4 runs: from 2.4 min (at most 96 atoms, 1 face) to 6.1 min (at most 96 atoms, 9 faces) on 16 vCPUs (AMD EPYC), summing to 16 min.", "r²SCAN relaxation in a fixed cell, 6 runs (44 atoms, spin-polarised, cell with vacuum): from 5.8 min (33 k-points, 5 steps) to 13 min (33 k-points, 8 steps) on 16 vCPUs (AMD EPYC), summing to 50 min.", "r²SCAN single point, 9 runs (44 atoms, spin-polarised): from 4.6 min (51 k-points, cell with vacuum) to 11 min (425 k-points) on 16 vCPUs (AMD EPYC), summing to 66 min.", "Together these used 35 vCPU-hours.", "These runs were for 6 cuts of its faces together."]}}